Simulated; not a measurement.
{"formula": "CsRb3Tl2F6", "space_group": "C2/m", "property": "band gap", "method": {"name": "HSE06, without phonons or spin–orbit coupling, but for the values that name the coupling", "program": "dft", "known_error": "In our tests on ten halides of Tl or Pb, HSE06 without spin–orbit coupling missed the measured gap by 0.3 eV on average, either way."}, "notes": ["HSE06's band edges were sought on its k-mesh, at points where the ground state's bands lie at or near their edges, and where its own levels pointed to a narrower gap. So a place that symmetry doesn't fix is usually taken from those bands, and is only rough.", "The change that spin–orbit coupling makes to the gap is from HSE06 made self-consistent with it.", "In our tests on five halides of Tl or Pb, HSE06's gap with the coupling was 0.4 to 1.0 eV narrower than the measured one.", "Coordinates of k are in the reciprocal axes of the conventional cell."], "values": {"band_gap_eV": 5.24, "gap_type": "indirect", "valence_top_at": "near k = (0.3, 0.44, 0.47)", "conduction_bottom_at": "zone-boundary point k = (1, 0, −0.5)", "least_direct_gap_eV": 5.35, "least_direct_gap_at": "near k = (0.05, 0.49, −0.38)", "band_gap_with_spin_orbit_eV": 5.08, "gap_type_with_spin_orbit": "indirect, but nearly direct", "least_direct_gap_with_spin_orbit_eV": 5.11}, "structure": {"cell": {"a": 17.591, "b": 4.003, "c": 8.047, "beta": 103.52}, "sites": [["Cs", "2a", 0, 0, 0], ["Rb", "2c", 0, 0, 0.5], ["Rb", "4i", 0.3327, 0, 0.167], ["Tl", "4i", 0.3298, 0, 0.6636], ["F", "4i", 0.1728, 0, 0.0899], ["F", "4i", 0.1741, 0, 0.5862], ["F", "4i", 0.4956, 0, 0.2631]], "relaxed_in": "r²SCAN", "starting_structure": "a calculated one from the Alexandria database"}, "ground_state": {"method": "r²SCAN", "program": "dft", "energy_above_hull_meV_per_atom": 26, "band_gap_eV": 4.46, "band_gap_with_spin_orbit_eV": 4.28, "magnetic_order": "none"}, "run_times": {"this_property": ["HSE06 single point with band energies, 2 runs (12 atoms): 16 s (15 k-points, bands at 4 k-points) and 18 s (30 k-points, bands at 7 k-points) on 16 vCPUs (Intel Xeon).", "HSE06+SOC single point with band energies (12 atoms, 15 k-points, bands at 4 k-points): 70 s on 16 vCPUs (Intel Xeon).", "Together these used 28 vCPU-minutes."]}}